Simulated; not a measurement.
{"formula": "Li2Pd", "space_group": "P6/mmm", "property": "surface energy and work function", "of": {"face": "(0 0 0 1)", "termination": "half a plane of Li, with Pd at 1.34 Å beneath it as cut"}, "method": {"name": "r²SCAN on a slab", "program": "dft", "known_error": "In our r²SCAN tests, work functions were 0.2 eV too low on average and up to 0.7 (37 faces of 16 crystals), and five elements' mean surface energies within 21% of measurement; compounds' are untested."}, "notes": ["The surface stress is rough: in our test on one face of a metal, it went from 0.8 to 1.9 N/m with the mesh and the thickness.", "The cut leaves half of one plane on each side, and a face that ends in a whole plane can have very different values.", "The slab is bare and stoichiometric. A learned potential (PET-OMat) chose its cut and starting positions, from which r²SCAN relaxed it, with its middle held. A reconstruction may have been missed, and no other thickness was tried."], "structure": {"cell": {"a": 4.224, "c": 2.682}, "sites": [["Li", "2c", "1/3", "2/3", 0], ["Pd", "1b", 0, 0, 0.5]], "relaxed_in": "r²SCAN", "starting_structure": "a measured one from the Crystallography Open Database", "slab": {"atoms": 18, "thickness_A": 16.1, "surface_cell": {"a": 4.22, "b": 4.22, "gamma": 120.0}}}, "values": {"surface_energy_J_per_m2": 0.98, "work_function_eV": 2.87, "tensile_surface_stress_averaged_over_directions_N_per_m": 1.1, "outer_atoms_move_out_from_slab_middle_A": {"Li": -0.19}}, "ground_state": {"method": "r²SCAN", "program": "dft", "energy_above_hull_meV_per_atom": 0, "magnetic_order": "none"}, "notes_on_the_results": {"notes": ["The cut breaks 38.8 Li–Pd (2.78 Å), 32.4 Li–Li (2.44 to 2.68 Å) and 6.5 Pd–Pd (2.68 Å) bonds per nm², for the two new faces together."]}, "run_times": {"this_property": ["The learned potential PET-OMat, first guess at the structure, which DFT may not use (3 atoms): 6 s on 4 vCPUs (Intel Xeon).", "The learned potential PET-OMat, screening and relaxations of candidate slabs, 3 runs (at most 112 atoms): from 27 s (1 face) to 2.3 min (11 faces) on 16 vCPUs (AMD EPYC), summing to 3.5 min.", "r²SCAN relaxation in a fixed cell, 3 runs (cell with vacuum): from 8 s (18 atoms, 81 k-points, 4 steps) to 30 s (21 atoms, 81 k-points, 6 steps) on 16 vCPUs (Intel Xeon), summing to 50 s.", "r²SCAN single point, 4 runs: from 10 s (3 atoms, 4,225 k-points) to 53 s (12 atoms, 273 k-points, cell with vacuum) on 4 vCPUs (Intel Xeon), summing to 2.5 min.", "r²SCAN single point, 2 runs (169 k-points, cell with vacuum): 15 s (18 atoms) and 17 s (21 atoms) on 16 vCPUs.", "Together these used 89 vCPU-minutes.", "These runs were for 3 cuts of its faces together."]}}